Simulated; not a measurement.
{"formula": "Li2YReN4", "space_group": "C2", "property": "spin–orbit splittings at the band edges", "method": {"name": "r²SCAN with spin–orbit coupling", "program": "dft", "known_error": "In our tests on 11 semiconductors with no atom heavier than tellurium, r²SCAN's split-off energies were typically 5% under the measured ones (in Carrier and Wei, arXiv:cond-mat/0403409), while its gaps are usually too narrow, and its spin splittings have had only one test against measurement (Sakano et al., arXiv:1205.3005)."}, "notes": ["The bands, and so the gap, were made self-consistent with spin–orbit coupling, with no atom moved.", "Coordinates of k are in the reciprocal axes of the conventional cell.", "The remaining notes are on the crystal's structure and ground state.", "The gap in r²SCAN is typically 20 to 30% too narrow, by our tests."], "structure": {"cell": {"a": 10.975, "b": 6.926, "c": 7.801, "beta": 130.34}, "sites": [["Li", "4c", 0.0555, 0, 0.3168], ["Li", "4c", 0.2482, 0.759, 0.8201], ["Y", "4c", 0.0501, 0.5025, 0.3131], ["Re", "4c", 0.2429, 0.25, 0.8318], ["N", "4c", 0.0828, 0.2274, 0.8384], ["N", "4c", 0.0831, 0.7705, 0.875], ["N", "4c", 0.1991, 0.4798, 0.6871], ["N", "4c", 0.2466, 0.0384, 0.6937]], "relaxed_in": "r²SCAN", "starting_structure": "a calculated one from the Alexandria database"}, "values": {"r²SCAN_gap_without_the_coupling_eV": 2.67, "r²SCAN_gap_with_the_coupling_eV": 2.62, "valence_top_at": "near k = (0.15, 0.01, 0.04)", "conduction_bottom_at": "near k = (0.54, 0.01, −0.63)", "valence_spin_splitting_meV": 10, "valence_spin_splitting_coefficient_α_eV_Å": "under 0.05", "conduction_spin_splitting_meV": 53}, "ground_state": {"method": "r²SCAN", "program": "dft", "energy_above_hull_meV_per_atom": 80, "magnetic_order": "none"}, "notes_on_the_results": {"notes": ["Without the coupling, neither edge is a threefold level that lies clear of the other bands, so no split-off energy is given.", "Spins at the valence edge: the band's two branches lie 9.6 meV apart. The edge lies 0.142 Å⁻¹ from Γ, where time reversal makes them meet, and 8.7 meV higher than the band there. Near Γ they have no splitting that is linear in k, or one with a coefficient under 0.05 eV Å. The fit gives about 0.048, which is too small to be resolved here.", "Spins at the conduction edge: the band's two branches lie 53 meV apart, with their spins along [1 0 3]. The edge is a valley away from the k-points at which time reversal makes them meet, so it has no linear coefficient. Of such points the band comes nearest to the edge at the zone-boundary point k = (1, 0, 0), 115 meV higher, near which its branches part by 2αk, with α of 0.18 eV Å roughly along [0 0 1] and 0.13 across it."]}, "run_times": {"this_property": ["r²SCAN+SOC single point with band energies (16 atoms, 45 k-points, with a search for the band edges over many further k-points): 1.7 min on 16 vCPUs (Intel Xeon)."]}}